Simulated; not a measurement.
{"formula": "MgMn6SiO12", "space_group": "I4_1/acd", "property": "Bader charges", "method": {"name": "r²SCAN+U (U = 1.7 eV on Mn), with Bader's analysis of the density", "program": "our DFT code", "known_error": "In our tests on over 100 crystals, our DFT code's and VASP's mean charges of an element differed by 0.01 e in the median, and by about 0.3 e at most, in perchlorates, where our DFT code's match a calculation with all the electrons."}, "notes": ["Sites are numbered by element in the order of the structure's list, and are given only where an element's atoms differ by 0.05 e or more.", "A Bader charge is not an oxidation state: in a salt it's usually smaller, and in an alloy it also counts how the atoms share the space.", "Our own script averages the atoms' charges, and gives any maximum of the density on a bond between two like atoms of a non-metal or metalloid to those atoms.", "The remaining notes are on the crystal's structure and ground state.", "In our tests on oxides, the gap in r²SCAN with a U missed measured ones by 0.5 eV on average, and was about as often too wide as too narrow.", "r²SCAN+U can choose the wrong magnetic order, or give one to a crystal that really has none."], "structure": {"origin_choice": 2, "cell": {"a": 9.42, "c": 18.68}, "sites": [["Mg", "8b", 0, 0.25, 0.125], ["Mn", "16c", 0, 0, 0], ["Mn", "16e", 0.0353, 0, 0.25], ["Mn", "16f", 0.2301, 0.4801, 0.125], ["Si", "8a", 0, 0.25, 0.375], ["O", "32g", 0.0803, 0.1352, 0.9249], ["O", "32g", 0.1031, 0.1058, 0.6954], ["O", "32g", 0.1447, 0.0726, 0.0574]], "relaxed_in": "r²SCAN+U (U = 1.7 eV on Mn)", "starting_structure": "a guess, made by putting other elements into another crystal's structure, and relaxing or resizing it with learned potentials"}, "values": {"mean_charges_e": {"Mg": 1.77, "Mn": 1.85, "Si": 3.32, "O": -1.35}, "charges_of_unlike_sites_e": {"O1": -1.55, "O2": -1.29, "O3": -1.2}, "mean_basin_volumes_Å3": {"Mg": 5.1, "Mn": 8.1, "Si": 2.7, "O": 12.5}}, "ground_state": {"method": "r²SCAN+U", "program": "our DFT code", "energy_above_hull_meV_per_atom": 0, "magnetic_order": "ferromagnetic"}, "notes_on_the_results": {"notes": ["The remaining notes are on the crystal's structure and ground state.", "The gap depends on the magnetic order: on the k-points of the final runs in r²SCAN+U, an order with opposed spins at +18.6 meV per Mn has a gap about 0.4 eV wider than the given order's."]}, "run_times": {"this_property": ["Our DFT code, r²SCAN+U single point with Bader charges (80 atoms, 64 k-points, spin-polarised): 5.2 min on 16 vCPUs (Intel Xeon)."]}}